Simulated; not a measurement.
{"formula": "Cu2GaAlO4", "space_group": "P-3m1", "property": "point defect", "of": {"defect": "Ga vacancy"}, "method": {"name": "HSE06 supercell at one k-point, with the atoms held where r²SCAN left them after a search in PBEsol, and corrected for its size", "program": "VASP 6.6.1, with our DFT code for the band gap and the permittivities, and pydefect 0.10.1 for the correction", "known_error": "This sort of defect wasn't checked systematically, but donors' levels deeper than 0.1 eV were 0.3 eV from measured ones on average, and anion vacancies' 0.5 eV; it binds localised holes less deeply than our study in r²SCAN, by up to 2 eV in the widest gaps."}, "notes": ["Charges from +1 to −3 were calculated, in a supercell of 96 atoms whose images lie 10.1 Å apart. There, at one mean-value k-point, away from Γ, VASP relaxed 23 defect structures with PBEsol, and then, with r²SCAN, the best at each charge that the defect held. A relaxation stops, often at its first step in the second functional, once it is predicted to gain under 4 meV more in the first or 8 meV in the second, and that gain is counted. One that runs out of steps may have up to 50 meV left. The size correction (after Kumagai and Oba) uses a static permittivity of 6.8 to 10.7 by axis.", "At a charge of −1 or above, the vacancy's holes can bond the anions around it in many ways. So further starting structures brought those anions together, or moved one towards the empty site. The most promising new structures, if any, were also relaxed in r²SCAN, and count where it finds them clearly lower. A still lower one isn't ruled out.", "The remaining notes are on the crystal's structure and ground state.", "r²SCAN binds monovalent Cu in oxides too weakly against divalent Cu and the metal, by about 0.1 eV for each Cu atom in our test against measurement. So it makes Cu₂O unstable against CuO and Cu, though the real one is stable.", "r²SCAN puts Cu's and Ag's filled d levels too high, so such a compound's gap is typically 0.8 to 1.5 eV too narrow, and can close."], "caution": "Some of these results are doubtful; see the notes after them.", "structure": {"cell": {"a": 2.905, "c": 11.375}, "sites": [["Cu", "2d", "1/3", "2/3", 0.2534], ["Ga", "1a", 0, 0, 0], ["Al", "1b", 0, 0, 0.5], ["O", "2d", "1/3", "2/3", 0.0905], ["O", "2d", "1/3", "2/3", 0.4167]], "relaxed_in": "r²SCAN", "starting_structure": "a calculated one from the Open Quantum Materials Database"}, "values": {"host_band_gap_eV": 2.89, "stable_charges": null, "transition_levels": [{"charges": "0/-1", "above_valence_band_eV": null, "below_conduction_band_eV": null}, {"charges": "-1/-2", "above_valence_band_eV": null, "below_conduction_band_eV": null}, {"charges": "-2/-3", "above_valence_band_eV": 1.16, "below_conduction_band_eV": 1.73}]}, "ground_state": {"method": "r²SCAN", "program": "our DFT code", "energy_above_hull_meV_per_atom": 10, "magnetic_order": "none"}, "notes_on_the_results": {"notes": ["VASP then ran HSE06 on three of the defect's structures and on the perfect cell, with the atoms held. Those are the states that were stable in r²SCAN or might become so, and the hybrid hasn't tested any other charge. The valence-band top is the perfect cell's highest level, moved by r²SCAN's step from its k-point to the true top, and the gap of 2.9 eV is HSE06's by our DFT code.", "As the Fermi level rises through the gap, the defect's charge seems to go from 0 to −1, then −2, then −3. (0/−1) isn't settled: at a charge of 0, a further hole may well be held like the one before it, but this method can't show by how much. (−1/−2) isn't settled: at a charge of −1, a further hole may well be held like the one before it, but this method can't show by how much. (−2/−3) lies 1.16 eV above the valence-band top and 1.73 eV below the conduction-band bottom. It isn't known whether the defect can turn positive.", "Counting from the valence-band top, the study from r²SCAN's energies, in the same gap, has (0/−1) not settled; (−1/−2) not settled; (−2/−3) at 1.20 eV. That study's energy at a charge of −2 isn't plain r²SCAN's, whose self-interaction tends to spread a carrier. The trapped hole's energy is taken from its orbital, as calculated in the same structure without that carrier. Not all of that study's levels are settled.", "At a charge of −3, its 6 nearest O (at first 1.97 Å away) move about 0.15 Å outwards. At a charge of −2, with one unpaired electron and 50% of the atoms' spin on four Cu, its 6 nearest O (at first 1.97 Å away) move about 0.15 Å outwards.", "At a charge of −2 a carrier has a wide orbital, which in so small a cell gains up to 0.13 eV too much by exchange with itself, so it may be bound that much less. With self-interaction taken out, the study in r²SCAN traps a hole 1.20 eV from the valence-band top, at a charge of −2. Methods can differ by half an eV or more on such a carrier, even on one structure.", "The study in r²SCAN has these doubts, which the hybrid hasn't tested. With the Fermi level at the valence-band top, Cu on Ga's site and a distant vacancy of Cu together cost 3.2 eV less, so there this vacancy may turn into such a pair.", "HSE06 often makes so wide a gap too narrow, by a few tenths of an eV or, in the widest, by over 2 eV, so levels may lie further from one edge or both than is given, and one just inside the true gap may be missed."]}, "run_times": {"this_property": ["Our DFT code, r²SCAN single point (8 atoms, 128 k-points): 5 s on 4 vCPUs (AMD EPYC).", "Our DFT code, HSE06 single point with band energies (8 atoms, 128 k-points, bands at 3 k-points): 24 s on 16 vCPUs (AMD EPYC).", "Our DFT code, r²SCAN single point with band energies (8 atoms, 300 k-points, bands at 4 k-points): 7 s on 4 vCPUs (AMD EPYC).", "Our DFT code, r²SCAN DFPT Γ-point phonons, permittivity and Born charges with their ground state (8 atoms, 225 k-points, further k-points of its own for the field's response): 20 s on 16 vCPUs (AMD EPYC).", "pydefect, finite-size charge corrections, 32 runs: 2 to 4 s each on 4 vCPUs (AMD EPYC), summing to 78 s.", "Its runs, timed or not, include those on the perfect crystal, and the semilocal search for the defect's structures."]}}